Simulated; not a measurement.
{"step": "HfCp(NH)Cl* → HfCpNCl* + H*", "abbreviations": {"Cp": "cyclopentadienyl, C5H5"}, "face": "HfN(100)", "about": "Part of a network of reactions for the thermal atomic layer deposition of HfN on itself. The slab was cut from the crystal at rev-vdW-DF2's lattice (a = 4.529 Å), and is 6.9 Å thick, with its lowest 50% of atoms held and Hf and N outermost. In rev-vdW-DF2 it had the lowest surface energy of 6 endings with the film's own formula, of 6 low-index faces that aren't polar, each in its smallest cell. In rev-vdW-DF2's tests of this slab with Cl, CO and an adatom, a finer k-mesh than the energies' moved an energy of adsorption by up to 0.02 eV (1.1%), a wider cell (where the site was the same) by 0.01 eV (0.6%), and more held layers by 0.07 eV (3.0%), where the percentages are of those energies' mean size. Its low work function can bring the program's warning of density in the vacuum, but 7.5 Å more vacuum moved the energies of NH₃, NH₂ and Br by at most 0.001 eV (0.1% of their binding). Vibrations are taken on a rigid slab, so by the reduced mass the stretch of a bond to one of its N, other than H's, can be a quarter or more too low.", "method": "Plane-wave PAW DFT in our DFT code. rev-vdW-DF2 made the structures and vibrations, from starts that learned potentials proposed, and r²SCAN+rVV10, optB88-vdW and RPBE are single points on those structures. optB88-vdW is close kin to rev-vdW-DF2, so their agreement shows little, and RPBE has no dispersion, so it binds large fragments too weakly. A star marks what is adsorbed. Each fragment is alone in its cell on a clean face, where a film that grows is crowded and rough. Energies are electronic, with no zero-point energy unless they say so. The slab is Hf40N40, with its lowest 40 atoms held, in a cell of 1.03 nm² by 25 Å, with a dipole correction. Its k-mesh is 2×2 shifted for structures and 3×3 for energies, which are extrapolated from a Gaussian smearing of 0.2 eV. Each energy had a search for lower electronic states. rev-vdW-DF2's also tested for a magnet, and the other methods have spin only where it found one. Wavenumbers are with the slab held still, so by the reduced mass the stretch of a bond to one of its atoms is too low, by up to about half where that atom is much the lighter. Reactants and products are each at their lowest found, and apart, from runs that aren't among those timed here. Atoms count as bonded within 1.22 times the sum of their covalent radii plus 0.1 Å, and hollows of different stacking aren't told apart.", "search": "The learned potential PET-MAD began 18 scans and 40 guesses with the bonds half made, and refined the lowest, which it also tried at 24 other places. Another learned potential climbed from 32 copies of the lowest tops. DFT tried 3 of the lowest paths, and a lower one may exist. Moves between sites and conformers are taken to be faster than the step. One calculator jumped between all these structures, which is the likely cause of any warning on its trajectory's energy.", "known_errors": ["Against 15 barriers of small molecules on Ru, Rh, Ir and NiAl, derived from measurements (three are those of functionals that match molecular beams, one of them RPBE), the mean absolute error was 0.41 eV (46% of the mean size) in rev-vdW-DF2, 0.50 (55%) in r²SCAN+rVV10, 0.35 (39%) in optB88-vdW and 0.16 (18%) in RPBE. On average rev-vdW-DF2 put the 7 from the gas 0.56 eV (77%) too low, the 5 splittings on the surface 0.29 eV (31%) too low and the 3 recombinations 0.28 eV (22%) too high. In rev-vdW-DF2, 29 differences between them of over 0.2 eV (0.87 on average) were 58% off, and 86% had the right sign. So rev-vdW-DF2 missed our pass mark (0.2 eV and 25%, with differences under 50% off and 85% right in sign). RPBE met it. Trends between faces are barely tested. No measured case had a halogen, a precursor or a large ligand, or was on Mo or a silicide.", "In all 26 whole reactions that were checked against tabulated enthalpies (of metal halides, carbonyls and RuO₄), all four methods put the way from the gaseous precursor to the film too far uphill, by a mean 1.6 to 1.9 eV a molecule (47% to 57% of the mean size). Their spread doesn't show this error, and how it's shared among the steps is unknown.", "A random 162 steps were searched again on PET-MAD alone, about three times as hard and from another seed. In rev-vdW-DF2 its top was over 0.1 eV lower (about 14% of a typical barrier) in 24, and that much higher in 11. Only 10 of the lower ones were converged saddles that lead to the products, and those were at most 0.5 eV lower.", "As a test of the program alone, VASP made r²SCAN+rVV10 single points on the same structures for 1099 steps of smaller fragments without spin. Its barriers differed from our DFT code's by a mean 0.004 eV (0.6% of their mean size), and by at most 0.03."], "outcome": "The top is a saddle that was converged on DFT's forces, with a negative curvature along its mode. DFT relaxations from its two sides gave the structures before and after it. Those could stop at 0.05 eV/Å, so either may be a shelf and no true minimum.", "top_above_the_reactants_eV": {"rev-vdW-DF2": 1.53, "r²SCAN+rVV10": 1.48, "optB88-vdW": 1.51, "RPBE": 1.54, "range": "0.06 eV, 4% of their mean size (0.05 eV without RPBE)"}, "reaction_energy_eV": {"rev-vdW-DF2": 0.45, "r²SCAN+rVV10": 0.22, "optB88-vdW": 0.3, "RPBE": 0.32, "range": "0.23 eV, 71% of their mean size (0.23 eV without RPBE)", "signs": "agree"}, "rates": {"about": "By transition-state theory, at kT/h over the highest in free energy of the top and the two sides, with no tunnelling, diffusion or count of equivalent paths. Where two fragments meet, a constant is per site, and is to be multiplied by both coverages. The adsorbate's atoms vibrate harmonically on a rigid slab, with imaginary modes and those under 50 cm⁻¹ raised to that, which understates the entropy of what is loosely bound.", "°C": [200, 300, 400], "forward": {"rev-vdW-DF2_zero_point_change_to_the_top_eV": -0.12, "rev-vdW-DF2_prefactor_over_the_top_at_300_°C_per_s": "5.5e+12", "log10_rate_constant_per_s": {"rev-vdW-DF2": [-2.3, 0.4, 2.2], "r²SCAN+rVV10": [-1.7, 0.8, 2.6], "optB88-vdW": [-2.1, 0.5, 2.4], "RPBE": [-2.4, 0.3, 2.2], "range": [0.7, 0.5, 0.4], "range_without_RPBE": [0.6, 0.4, 0.4]}}, "backward": {"rev-vdW-DF2_zero_point_change_to_the_top_eV": 0.0, "rev-vdW-DF2_prefactor_over_the_top_at_300_°C_per_s": "7.6e+12", "log10_rate_constant_per_s": {"rev-vdW-DF2": [1.4, 3.4, 4.8], "r²SCAN+rVV10": [-0.5, 1.8, 3.5], "optB88-vdW": [0.0, 2.3, 3.9], "RPBE": [-0.1, 2.2, 3.8], "range": [1.9, 1.6, 1.3], "range_without_RPBE": [1.9, 1.6, 1.3]}}}, "in_rev-vdW-DF2": {"apart": {"HfCp(NH)Cl*": "Hf to 4 Hf and 1 N; Cl to 1 Hf; N to 1 Hf", "HfCpNCl*": "Hf to 4 Hf and 1 N; Cl to 1 Hf; N to 1 Hf", "H*": "H to 1 Hf"}, "along_the_path": {"before": {"eV_against_the_top_on_the_structures_mesh": -1.44, "parting_N13–H14_Å": 1.02, "bonded": "Hf to 4 Hf and 1 N; Cl to 1 Hf; N to 1 Hf"}, "top": {"eV_against_the_top_on_the_structures_mesh": 0.0, "parting_N13–H14_Å": 1.41, "bonded": "Hf to 4 Hf and 1 N; Cl to 1 Hf; N to 1 Hf"}, "after": {"eV_against_the_top_on_the_structures_mesh": -1.47, "parting_N13–H14_Å": 2.74, "bonded": "Hf to 4 Hf and 1 N; Cl to 1 Hf; N to 1 Hf; H to 1 Hf"}}, "at_the_top": {"bonds_to_the_slab_Å": {"Hf1–N(s)": [2.23], "Hf1–Hf(s)": [3.13, 3.17, 3.37, 3.38], "Cl12–Hf(s)": [2.54], "N13–Hf(s)": [2.08]}, "own_bonds_Å": {"Hf1–C2": 2.64, "Hf1–C4": 2.66, "C2–C4": 1.42, "Hf1–C6": 2.54, "C4–C6": 1.41, "Hf1–C8": 2.48, "C6–C8": 1.43, "Hf1–C10": 2.53, "C2–C10": 1.43, "C8–C10": 1.42, "Hf1–Cl12": 2.65, "Hf1–N13": 1.95, "Hf1–H14": 1.94}, "bader_charge_e": -0.93, "bader_charges_e": {"Hf1": 1.86, "C2": -0.23, "C4": -0.1, "C6": -0.15, "C8": -0.17, "C10": -0.15, "Cl12": -0.72, "N13": -1.31}, "work_function_eV": {"clean": 2.87, "with_it": 3.44}, "d_band_centre_of_the_bonded_atoms_when_clean_eV": 1.44, "largest_move_of_a_slab_atom_Å": 0.31, "wavenumbers_cm-1": "1390i 45 67 76 83 99 112 127 189 225 240 246 257 278 500 595 598 687 749 759 769 825 827 846 854 875 984 996 1040 1050 1108 1235 1340 1348 1412 1416 1494 3032 3128 3138 3148 3152", "structure_Å": "Hf1 0.00 0.00 2.27; C2 1.50 2.08 2.89; H3 1.88 2.89 2.26; C4 0.37 2.18 3.74; H5 -0.37 2.98 3.73; C6 0.33 1.03 4.56; H7 -0.43 0.81 5.31; C8 1.46 0.23 4.25; H9 1.73 -0.72 4.72; C10 2.18 0.87 3.21; H11 3.12 0.53 2.79; Cl12 -2.37 1.15 2.48; N13 -0.60 -1.85 2.15; H14 0.77 -1.73 1.82; Hf(s) 0.97 2.21 -0.10; Hf(s) 1.99 -0.91 -0.03; Hf(s) -2.16 1.16 -0.04; Hf(s) -1.14 -2.01 0.15; N(s) -0.10 0.16 0.04"}}, "run_times": ["a search for a fragment's poses with the learned potential PET-MAD (94 atoms): 802 s on 16 vCPUs (Intel Xeon).", "a search for a step's saddles with the learned potential PET-MAD (94 atoms): 1,192 s on 16 vCPUs (AMD EPYC).", "rev-vdW-DF2 search for a saddle and its ends in our DFT code, with the learned potential PET-MAD choosing the steps (94 atoms): 2,366 s on 16 vCPUs (Intel Xeon).", "rev-vdW-DF2 relaxation of a slab in our DFT code (80 atoms): 41 s on 16 vCPUs (AMD EPYC).", "rev-vdW-DF2 single point on a slab in our DFT code, with a search for lower electronic states, 3 runs (80 to 94 atoms): 50 to 1,555 s each on 16 vCPUs (AMD EPYC, Intel Xeon).", "r²SCAN+rVV10 single point on a slab in our DFT code, with a search for lower electronic states, 2 runs (80 to 94 atoms): 185 to 322 s each on 16 vCPUs (AMD EPYC, Intel Xeon).", "optB88-vdW single point on a slab in our DFT code, with a search for lower electronic states, 2 runs (80 to 94 atoms): 68 to 146 s each on 16 vCPUs (AMD EPYC, Intel Xeon).", "RPBE single point on a slab in our DFT code, with a search for lower electronic states, 2 runs (80 to 94 atoms): 60 to 127 s each on 16 vCPUs (AMD EPYC, Intel Xeon).", "searches for saddles and their ends with a learned potential, and not DFT (94 atoms): 15 s on one shared H100.", "rev-vdW-DF2 force constants of an adsorbate by finite differences in our DFT code, 3 runs (94 atoms): 401 to 2,371 s each on 16 vCPUs (AMD EPYC, Intel Xeon)."]}